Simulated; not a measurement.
{"formula": "K2PmYO4", "space_group": "P2/m", "property": "band gap", "method": {"name": "HSE06, without phonons or spin–orbit coupling", "program": "our DFT code", "known_error": "In our tests on crystals other than halides to which it gave 4 to 6 eV, HSE06 missed 14 measured band gaps by 0.4 eV on average, nearly always too narrow, and 28 edges of absorption by as much, either way."}, "notes": ["Real 4f levels can lie within the gap, and absorb light below it.", "Coordinates of k are in the reciprocal axes of the conventional cell.", "The remaining notes are on the crystal's structure and ground state.", "Pm is calculated as trivalent, with its 4f electrons held in the core, so their moment and levels are left out. Its PAW file is pslibrary's, regenerated with an added f projector that was set by agreement with VASP."], "values": {"band_gap_eV": 5.32, "gap_type": "indirect", "valence_top_at": "Γ", "conduction_bottom_at": "zone-boundary point k = (0.5, 0.5, −0.5)", "least_direct_gap_eV": 5.35, "least_direct_gap_at": "Γ"}, "structure": {"cell": {"a": 6.106, "b": 3.523, "c": 6.54, "beta": 108.12}, "sites": [["K", "1a", 0, 0, 0], ["K", "1e", 0.5, 0.5, 0], ["Pm", "1f", 0, 0.5, 0.5], ["Y", "1g", 0.5, 0, 0.5], ["O", "2m", 0.238, 0, 0.6901], ["O", "2n", 0.2779, 0.5, 0.3121]], "relaxed_in": "r²SCAN", "starting_structure": "a calculated one from the Alexandria database"}, "ground_state": {"method": "r²SCAN", "program": "our DFT code", "energy_above_hull_meV_per_atom": 7, "band_gap_eV": 4.27, "magnetic_order_without_4f_moments": "none"}, "run_times": {"this_property": ["Our DFT code, HSE06 single point with band energies (8 atoms, 48 k-points, bands at 4 k-points): 45 s on 16 vCPUs (Intel Xeon)."]}}